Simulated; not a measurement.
{"material": "amorphous SiO₂/largely crystalline HfO₂ with an oxide layer of 75% Ti and 25% Ta", "family": "dipole layers between amorphous silica and largely crystalline hafnia", "design": {"dopant": "Ti", "codopant": "Ta", "share": 25}, "added_cations_1e14_per_cm2": {"Ta": 1.81, "Ti": 5.44}, "method": "Learned potentials made this structure. NEP89 quenched the two films, and PET-MAD relaxed them, and then, with every mass set to 25 u, melted the middle of the stack at 5000 K, held it at 3200 K for 4.5 ps, cooled it to 1400 K in 9 ps and then to 100 K, and relaxed it. r²SCAN at 500 eV (PAW, Γ point, dipole correction) then relaxed it for up to 12 steps, towards 0.12 eV/Å. Atoms tagged 0 stayed where the potentials put them, and those tagged 2 moved as one body. The undoped stacks' and crystalline oxides' values were calculated beforehand in the DFT code, with the same PAW files. A threshold shift is the vacuum step of a blank, which is the same stack with a layer of HfO₂, less this stack's.", "check_against_measurements": "This method missed its check: for six elements, differences between mean shifts were 0.32 V off, where 0.25 was allowed and predicting no change gives 0.44. That supports a large change's direction, and not its size. The other quantities are unchecked. Measured with Ti alone, in other stacks: about +0.25 V for 1 nm of its oxide (Maeng et al., Applied Physics Letters 96, 082905, 2010).", "limits": "There is no silicon channel, gate metal or fixed charge, and the layer was put at the interface by hand. The potentials have no explicit long-range electrostatics. PET-MAD's energies favour large dipoles more than r²SCAN's do, so it probably exaggerates differences between layers. The slab's free faces can set its gap. The melt's height is fixed by an assumed volume for each oxide, which the added thickness mostly repeats.", "note": "This is one small glass. Its step scatters from glass to glass by 0.6 to 1.2 V, depending on the layer, so only the mean of many is a prediction. A state's shares are as the DFT code divides it among the atoms, and another division would give other shares.", "zero_of_the_shifts": "The blank only adds HfO₂ to HfO₂, which should shift nothing, yet its vacuum step lies 0.26 ± 0.05 V from that of the stack with no layer, for an unknown cause. So the zero of these shifts is unsure by about that much, and those from the blank were mostly more negative than the measured ones.", "threshold_shift_of_all_cells_V": {"mean": -0.002, "standard_error": 0.066, "cells": 128, "mean_from_the_stack_with_no_layer": 0.263}, "r2SCAN": {"vacuum_step_hafnia_less_silica_eV": -1.297, "slab_gap_eV": 2.469, "highest_filled_state_shares": {"O": 0.94, "Si": 0.0, "Hf": 0.05, "Ti": 0.0, "Ta": 0.0}, "lowest_empty_state_shares": {"O": 0.19, "Si": 0.02, "Hf": 0.01, "Ti": 0.78, "Ta": 0.01}, "threshold_shift_V": -0.348, "largest_force_left_eV_per_angstrom": 0.098, "dopants": {"Ta": {"effective_coordination_number": 5.04, "oxygen_bond_angstrom": 1.927, "share_of_its_oxygens_on_Si": 0.6, "share_of_its_oxygens_on_Hf": 0.2}, "Ti": {"effective_coordination_number": 4.53, "oxygen_bond_angstrom": 1.888, "share_of_its_oxygens_on_Si": 0.33, "share_of_its_oxygens_on_Hf": 0.58}}, "Si_O_Si_bridges": 40, "oxygens_on_one_Si": 16, "O_O_bonds": 0}, "structure_from_the_learned_potentials": {"cell_angstrom": [10.5, 10.5, 29.0], "elements": "O Si Si O O Si Si O O Si O O Si O O O O O Si O O O O O O O O O Si O O Si O O O Si Si O O O Si O O O Si O O Si O O Si Si Si O Si O O O O Si O O Si Si Si O Si Si O O O O O O Hf O Hf Hf O O O O Hf Hf O Hf O O O O O O Hf Hf O O Hf Hf O O Hf O O Hf Hf O O O O Hf Hf O O Hf O O Hf O O O O O Hf O O Hf O Hf O Hf O O O O Hf O O O Hf O O O O Hf Ti Ti O O Ta O O O O O O Ti O Ti O Ti O O O O O Ta O Ti O", "tags": "0111010000010110100011110101010100000000111101111010001110010101110110011122112221212211122212112211221222211112112111221212121112222212112211211111111111111111111111111", "positions_angstrom": [[0.079, 10.281, 7.594], [8.267, 2.985, 11.371], [7.033, 5.496, 10.827], [1.248, 3.85, 9.789], [1.404, 2.57, 7.391], [6.553, 3.206, 9.031], [5.028, 10.358, 6.959], [2.867, 2.865, 5.28], [10.083, 4.404, 7.614], [9.795, 4.608, 6.003], [2.537, 8.238, 8.363], [7.639, 2.441, 9.978], [1.362, 2.436, 5.769], [6.437, 8.41, 10.101], [3.254, 1.073, 10.926], [9.0, 10.304, 5.435], [8.162, 6.667, 10.587], [5.268, 10.115, 8.538], [1.043, 3.939, 8.19], [8.203, 4.44, 5.652], [1.139, 9.442, 9.932], [5.665, 6.123, 11.419], [1.243, 3.077, 12.278], [0.911, 6.906, 10.072], [4.459, 1.349, 6.655], [9.658, 0.678, 10.111], [0.972, 0.906, 5.379], [3.884, 9.034, 10.557], [0.024, 10.211, 5.957], [0.803, 5.513, 12.079], [4.045, 9.175, 6.426], [4.801, 1.621, 10.885], [6.815, 3.069, 7.435], [0.403, 8.743, 5.436], [2.076, 5.134, 7.796], [9.358, 0.05, 8.647], [3.682, 5.298, 8.018], [0.218, 3.483, 5.242], [10.279, 6.094, 5.553], [7.656, 1.917, 5.316], [4.146, 5.614, 11.204], [3.946, 5.28, 9.625], [5.227, 2.356, 12.266], [9.161, 0.135, 16.419], [0.621, 7.326, 6.176], [5.146, 2.557, 9.589], [5.768, 0.306, 10.934], [5.326, 9.546, 10.031], [8.771, 9.013, 9.017], [2.228, 7.192, 5.965], [1.487, 6.896, 11.59], [4.264, 2.882, 6.126], [7.805, 0.562, 6.18], [8.265, 0.832, 7.726], [1.305, 1.859, 13.276], [3.834, 4.463, 12.338], [6.722, 4.788, 9.388], [6.435, 10.212, 6.176], [4.238, 3.925, 7.384], [10.433, 5.444, 16.785], [4.31, 6.599, 7.264], [8.609, 9.113, 11.558], [3.308, 7.849, 6.974], [0.617, 4.119, 11.257], [1.075, 8.074, 8.984], [0.922, 0.527, 12.342], [7.058, 3.302, 5.864], [8.033, 8.276, 10.282], [3.093, 6.736, 11.614], [5.545, 3.432, 5.247], [0.199, 7.421, 7.76], [9.594, 3.785, 10.999], [4.471, 7.327, 20.098], [1.658, 7.2, 19.83], [4.17, 3.778, 22.232], [0.288, 3.781, 23.706], [8.526, 0.251, 18.467], [3.068, 0.103, 18.234], [5.585, 5.533, 21.749], [3.056, 5.528, 21.944], [2.73, 0.277, 23.755], [7.683, 2.028, 15.097], [6.834, 2.027, 23.332], [0.564, 5.628, 19.649], [8.307, 5.529, 21.944], [6.834, 9.027, 23.333], [9.779, 1.949, 18.25], [9.706, 0.162, 20.073], [9.659, 8.816, 18.009], [7.979, 7.277, 23.756], [5.539, 3.781, 23.704], [5.583, 2.031, 21.747], [0.695, 2.03, 19.672], [1.585, 9.026, 23.334], [2.229, 2.103, 18.192], [7.304, 1.905, 17.867], [1.584, 5.527, 23.335], [4.171, 7.278, 22.234], [9.698, 4.071, 16.412], [9.709, 3.805, 19.983], [1.584, 2.027, 23.332], [0.289, 0.281, 23.706], [4.943, 4.108, 15.157], [9.422, 3.778, 22.232], [9.421, 7.28, 22.233], [0.288, 7.283, 23.708], [0.334, 2.032, 21.749], [6.932, 4.298, 16.772], [6.977, 7.298, 20.099], [8.228, 7.39, 18.588], [5.586, 5.72, 19.632], [3.057, 9.027, 21.944], [9.64, 7.292, 20.108], [8.594, 3.632, 18.156], [7.98, 0.277, 23.755], [4.674, 9.167, 17.856], [6.141, 2.549, 16.222], [4.398, 3.728, 20.066], [2.729, 7.275, 23.757], [3.056, 2.03, 21.943], [7.774, 8.009, 16.009], [8.306, 9.029, 21.944], [9.526, 8.673, 15.776], [2.73, 3.777, 23.758], [1.72, 0.27, 19.869], [9.42, 0.279, 22.231], [4.412, 0.28, 19.967], [5.9, 2.117, 19.583], [6.968, 0.383, 19.859], [4.17, 0.279, 22.232], [5.538, 0.282, 23.705], [0.336, 5.533, 21.75], [8.307, 2.029, 21.942], [5.538, 7.281, 23.708], [5.691, 9.09, 19.673], [0.335, 9.031, 21.748], [0.28, 1.909, 14.497], [5.467, 9.618, 15.268], [6.835, 5.527, 23.334], [5.585, 9.031, 21.75], [1.819, 3.889, 19.878], [7.132, 9.117, 18.143], [7.98, 3.777, 23.757], [0.696, 8.922, 19.576], [9.521, 0.128, 11.881], [9.17, 1.103, 14.865], [10.378, 6.813, 15.909], [5.092, 1.685, 14.713], [4.0, 0.15, 14.669], [1.297, 8.336, 12.274], [2.846, 1.926, 13.826], [2.953, 0.216, 16.13], [9.368, 5.728, 18.141], [8.614, 1.701, 12.366], [9.379, 9.946, 14.008], [5.903, 8.417, 16.558], [4.751, 2.278, 17.878], [4.29, 3.196, 13.552], [4.263, 5.095, 17.912], [5.413, 5.443, 16.493], [6.927, 3.946, 19.482], [5.08, 7.018, 15.705], [1.278, 5.189, 17.677], [1.808, 9.185, 17.956], [7.375, 4.269, 11.882], [2.384, 9.829, 11.396], [3.295, 9.825, 13.149], [3.149, 3.66, 18.613], [6.395, 6.536, 17.833]]}, "structure_after_r2SCAN": {"cell_angstrom": [10.5, 10.5, 29.0], "elements": "O Si Si O O Si Si O O Si O O Si O O O O O Si O O O O O O O O O Si O O Si O O O Si Si O O O Si O O O Si O O Si O O Si Si Si O Si O O O O Si O O Si Si Si O Si Si O O O O O O Hf O Hf Hf O O O O Hf Hf O Hf O O O O O O Hf Hf O O Hf Hf O O Hf O O Hf Hf O O O O Hf Hf O O Hf O O Hf O O O O O Hf O O Hf O Hf O Hf O O O O Hf O O O Hf O O O O Hf Ti Ti O O Ta O O O O O O Ti O Ti O Ti O O O O O Ta O Ti O", "tags": "0111010000010110100011110101010100000000111101111010001110010101110110011122112221212211122212112211221222211112112111221212121112222212112211211111111111111111111111111", "positions_angstrom": [[0.079, 10.281, 7.594], [8.225, 3.024, 11.391], [6.986, 5.532, 10.803], [1.189, 3.903, 9.789], [1.404, 2.57, 7.391], [6.537, 3.226, 9.019], [5.028, 10.358, 6.959], [2.867, 2.865, 5.28], [10.083, 4.404, 7.614], [9.795, 4.608, 6.003], [2.537, 8.238, 8.363], [7.621, 2.486, 9.989], [1.362, 2.436, 5.769], [6.445, 8.478, 10.141], [3.217, 1.139, 10.859], [9.0, 10.304, 5.435], [8.133, 6.676, 10.55], [5.268, 10.115, 8.538], [1.043, 3.939, 8.19], [8.203, 4.44, 5.652], [1.142, 9.49, 9.896], [5.632, 6.199, 11.39], [1.336, 3.2, 12.238], [0.841, 6.978, 10.081], [4.459, 1.349, 6.655], [9.636, 0.696, 10.103], [0.972, 0.906, 5.379], [3.878, 9.092, 10.555], [0.024, 10.211, 5.957], [0.746, 5.605, 12.086], [4.045, 9.175, 6.426], [4.756, 1.686, 10.832], [6.815, 3.069, 7.435], [0.403, 8.743, 5.436], [2.076, 5.134, 7.796], [9.358, 0.05, 8.647], [3.682, 5.298, 8.018], [0.218, 3.483, 5.242], [10.279, 6.094, 5.553], [7.656, 1.917, 5.316], [4.104, 5.73, 11.167], [3.93, 5.318, 9.616], [5.159, 2.493, 12.169], [8.989, 0.449, 16.181], [0.621, 7.326, 6.176], [5.124, 2.562, 9.51], [5.735, 0.379, 10.936], [5.326, 9.599, 10.046], [8.774, 9.009, 8.996], [2.228, 7.192, 5.965], [1.428, 6.986, 11.591], [4.264, 2.882, 6.126], [7.805, 0.562, 6.18], [8.265, 0.832, 7.726], [1.305, 1.965, 13.209], [3.752, 4.592, 12.281], [6.67, 4.812, 9.371], [6.435, 10.212, 6.176], [4.238, 3.925, 7.384], [10.487, 5.792, 16.594], [4.31, 6.599, 7.264], [8.64, 9.099, 11.545], [3.308, 7.849, 6.974], [0.595, 4.206, 11.263], [1.064, 8.109, 8.97], [0.924, 0.636, 12.289], [7.058, 3.302, 5.864], [8.038, 8.288, 10.268], [3.037, 6.846, 11.552], [5.545, 3.432, 5.247], [0.199, 7.421, 7.76], [9.582, 3.79, 11.1], [4.413, 7.712, 19.891], [1.604, 7.576, 19.638], [4.084, 4.171, 22.021], [0.202, 4.174, 23.495], [8.464, 0.641, 18.253], [3.048, 0.475, 18.082], [5.499, 5.926, 21.538], [2.969, 5.921, 21.733], [2.643, 0.67, 23.543], [7.698, 2.482, 14.944], [6.747, 2.42, 23.121], [0.518, 6.008, 19.471], [8.221, 5.922, 21.733], [6.748, 9.42, 23.121], [9.754, 2.315, 18.004], [9.65, 0.568, 19.859], [9.654, 9.195, 17.815], [7.893, 7.67, 23.545], [5.452, 4.174, 23.493], [5.496, 2.424, 21.536], [0.628, 2.392, 19.468], [1.498, 9.419, 23.122], [2.181, 2.476, 18.001], [7.278, 2.307, 17.683], [1.498, 5.92, 23.123], [4.085, 7.672, 22.022], [9.716, 4.448, 16.202], [9.642, 4.184, 19.753], [1.498, 2.42, 23.121], [0.202, 0.674, 23.494], [4.855, 4.367, 15.01], [9.335, 4.171, 22.021], [9.334, 7.673, 22.021], [0.201, 7.676, 23.497], [0.247, 2.425, 21.537], [6.909, 4.685, 16.545], [6.927, 7.663, 19.871], [8.2, 7.746, 18.366], [5.513, 6.094, 19.42], [2.97, 9.42, 21.733], [9.581, 7.675, 19.901], [8.58, 4.011, 17.912], [7.893, 0.67, 23.544], [4.675, 9.506, 17.667], [6.104, 2.914, 16.064], [4.318, 4.124, 19.85], [2.643, 7.668, 23.546], [2.97, 2.423, 21.732], [7.835, 8.228, 15.952], [8.22, 9.422, 21.733], [9.542, 8.983, 15.647], [2.644, 4.17, 23.546], [1.672, 0.658, 19.692], [9.334, 0.672, 22.02], [4.359, 0.641, 19.774], [5.847, 2.529, 19.383], [6.913, 0.782, 19.641], [4.083, 0.672, 22.02], [5.451, 0.676, 23.494], [0.249, 5.926, 21.538], [8.22, 2.422, 21.731], [5.451, 7.674, 23.496], [5.667, 9.455, 19.481], [0.248, 9.424, 21.537], [0.241, 2.086, 14.397], [5.61, 9.918, 15.107], [6.748, 5.92, 23.122], [5.498, 9.424, 21.538], [1.748, 4.253, 19.718], [7.122, 9.48, 17.968], [7.894, 4.17, 23.545], [0.648, 9.304, 19.387], [9.509, 0.131, 11.886], [9.051, 1.407, 14.621], [10.487, 7.164, 15.735], [5.128, 1.923, 14.601], [4.06, 0.356, 14.539], [1.259, 8.432, 12.271], [2.844, 2.013, 13.765], [3.027, 0.461, 15.991], [9.41, 6.115, 17.921], [8.554, 1.728, 12.388], [9.385, 10.137, 13.859], [5.918, 8.704, 16.415], [4.719, 2.619, 17.678], [4.237, 3.35, 13.476], [4.214, 5.453, 17.695], [5.368, 5.787, 16.283], [6.866, 4.354, 19.25], [5.074, 7.354, 15.479], [1.317, 5.484, 17.51], [1.794, 9.554, 17.792], [7.325, 4.316, 11.864], [2.372, 9.905, 11.365], [3.302, 9.928, 13.103], [3.024, 4.069, 18.4], [6.324, 6.906, 17.628]]}, "run_times": ["melt and quench of 2 cells with the learned potential PET-MAD, 64 runs (169 atoms): 2,321 to 8,262 s each on 4 vCPUs (AMD EPYC, Intel Xeon).", "r²SCAN relaxation, 128 runs (169 atoms): 108 to 1,834 s each on 16 vCPUs (AMD EPYC, Intel Xeon).", "HSE06 single point, 4 runs (169 atoms): 456 to 996 s each on 16 vCPUs (AMD EPYC, Intel Xeon)."]}